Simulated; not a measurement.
{"formula": "C8H22CeCl3O3", "space_group": "P-1", "property": "band gap", "method": {"name": "HSE06, without phonons or spin–orbit coupling", "program": "dft", "known_error": "We have no test on such magnets, and in our tests on 44 magnetic insulators of 3d metals HSE06 missed the measured gap by 0.7 eV on average."}, "notes": ["The least direct gap is taken within one spin.", "HSE06's band edges were sought on its k-mesh, at points where the ground state's bands lie at or near their edges, and where its own levels pointed to a narrower gap. So a place that symmetry doesn't fix is usually taken from those bands, and is only rough.", "Coordinates of k are in the reciprocal axes of the conventional cell.", "The remaining notes are on the crystal's structure and ground state.", "r²SCAN leaves the 4f electron of trivalent Ce at the Fermi level, which can make an insulator a metal. A partly filled 4f shell has several states in r²SCAN, and a calculation can end in one that is up to 0.1 eV per atom above the lowest.", "r²SCAN+rVV10 can choose the wrong magnetic order, or give one to a crystal that really has none."], "caution": "The crystal's structure or ground state is in some doubt; see the notes after the results.", "values": {"band_gap_eV": 4.65, "gap_type": "indirect", "valence_top_at": "zone-boundary point k = (0.5, 0, 0)", "conduction_bottom_at": "zone-boundary point k = (0, 0, 0.5)", "least_direct_gap_eV": 4.68, "least_direct_gap_at": "near k = (0.17, 0.5, 0)"}, "structure": {"cell": {"a": 5.624, "b": 11.242, "c": 12.896, "alpha": 70.88, "beta": 79.65, "gamma": 78.41}, "sites": [["Ce", "2i", 0.1793, 0.1608, 0.0293], ["H", "2i", 0.0173, 0.3194, 0.6518], ["H", "2i", -0.0039, 0.6005, 0.2501], ["H", "2i", 0.0959, 0.8289, 0.5526], ["H", "2i", 0.069, 0.2564, 0.2536], ["H", "2i", 0.0524, 0.5547, 0.5634], ["H", "2i", 0.0994, 0.0787, 0.5474], ["H", "2i", 0.1158, 0.2417, 0.4851], ["H", "2i", 0.1849, 0.1149, 0.8081], ["H", "2i", 0.2465, 0.036, 0.3671], ["H", "2i", 0.2848, 0.3822, 0.3281], ["H", "2i", 0.2665, 0.4375, 0.9487], ["H", "2i", 0.323, 0.529, 0.6236], ["H", "2i", 0.3448, 0.4181, 0.1824], ["H", "2i", 0.3123, 0.4573, 0.5217], ["H", "2i", 0.3458, 0.8571, 0.2987], ["H", "2i", 0.4402, 0.3227, 0.7684], ["H", "2i", 0.4101, 0.1573, 0.6255], ["H", "2i", 0.4077, 0.7201, 0.4118], ["H", "2i", 0.4635, 0.1065, 0.4005], ["H", "2i", 0.5246, 0.3576, 0.9621], ["H", "2i", 0.4329, 0.6828, 0.7335], ["H", "2i", 0.5499, 0.144, 0.1875], ["C", "2i", 0.124, 0.3685, 0.6837], ["C", "2i", 0.0893, 0.1556, 0.4696], ["C", "2i", 0.2076, 0.4835, 0.593], ["C", "2i", 0.2611, 0.228, 0.2681], ["C", "2i", 0.2777, 0.1236, 0.3782], ["C", "2i", 0.3371, 0.2741, 0.735], ["C", "2i", 0.371, 0.3436, 0.2606], ["C", "2i", 0.508, 0.2094, 0.6579], ["O", "2i", 0.2397, 0.1789, 0.8315], ["O", "2i", 0.3656, 0.3587, 0.9402], ["O", "2i", 0.3773, 0.1779, 0.1775], ["Cl", "2i", 0.1027, 0.9575, 0.7711], ["Cl", "2i", 0.1721, 0.6295, 0.9717], ["Cl", "2i", 0.2813, 0.8983, 0.0323]], "relaxed_in": "r²SCAN+rVV10", "starting_structure": "a measured one from the Crystallography Open Database"}, "ground_state": {"method": "r²SCAN+rVV10", "program": "dft", "energy_above_hull_meV_per_atom": 51, "band_gap_eV": 1.03, "magnetic_order": "ferromagnetic", "kind_of_order_is_decided_in_this_method": false}, "notes_on_the_results": {"notes": ["Both edges belong to the majority spin.", "The remaining notes are on the crystal's structure and ground state.", "Its volume ends 5% smaller than in the measured structure from which it began. The calculation leaves out thermal and zero-point expansion.", "The magnetic order is undecided, since the lowest states are too close to rank with confidence.", "The magnetic order is in doubt, since the runs that ranked the orders may have filled the orbitals differently."]}, "run_times": {"this_property": ["HSE06 single point with band energies (74 atoms, 12 k-points, bands at 5 k-points, spin-polarised): 32 min on 32 vCPUs (AMD EPYC)."]}}